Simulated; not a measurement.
{"formula": "La2Fe3", "space_group": "P-3m1", "property": "relaxed structure and formation energy", "method": {"name": "r²SCAN+rVV10", "program": "dft"}, "notes": ["A learned potential took the relaxation's first steps, and DFT finished it. No distortion of lower symmetry was looked for, except any that an order of spins or orbitals brings, so the crystal may be unstable against one.", "The hull is built from a list of measured and predicted phases of these elements, in the same method. Most of those were relaxed by a learned potential and then loosely by DFT, which in a few left the potential's cell as it was.", "In our tests the cohesive energies of 22 transition metals missed by 0.4 eV per atom on average, and a compound carries its elements' errors in proportion.", "The states at the Fermi level are averaged over about 0.1 eV.", "A label such as Fe1 counts that element's sites, in the structure's order.", "r²SCAN puts the magnetic metals Cr, Fe and Co too low in energy beside many of their compounds, so one that has been made can seem unstable, most of all where that element is among its competing phases. In our tests, the formation energies of CoSb, Co₂P, Zr₂Co, HfCo₂, FeGe, FeSi and Cr₃Si lay about 0.1 to 0.2 eV per atom above measured ones, but those of Pt's alloys with Cr or Fe (CrPt₃, FePt, FePt₃ and Fe₃Pt) lay about as far below.", "r²SCAN+rVV10 can give a metal moments that are too large, or that the real one lacks, and can choose the wrong order."], "structure": {"cell": {"a": 4.118, "c": 7.768}, "sites": [["La", "2d", "1/3", "2/3", 0.3106], ["Fe", "1a", 0, 0, 0], ["Fe", "2d", "1/3", "2/3", 0.9362]], "relaxed_in": "r²SCAN+rVV10", "before_relaxation": {"source": "a calculated one from the Alexandria database", "space_group": "P-3m1", "cell": {"a": 4.119, "c": 8.079}, "sites": [["La", "2d", "1/3", "2/3", 0.2782], ["Fe", "1a", 0, 0, 0], ["Fe", "2d", "1/3", "2/3", 0.9536]]}}, "values": {"formation_energy_eV_per_atom": 0.162, "energy_above_hull_meV_per_atom": 162, "cohesive_energy_eV_per_atom": 4.48, "band_gap_eV": 0.0, "states_at_fermi_level_per_eV_per_atom": 0.93, "unenhanced_sommerfeld_coefficient_mJ_per_K2_per_mol_of_atoms": 2.19, "density_g_per_cm3": 6.48, "volume_Å3_per_atom": 22.82, "magnetic_order": "antiferromagnetic", "kind_of_order_is_decided_in_this_method": true, "net_moment_μB_per_formula_unit": 0.0, "dimensions_of_bonding": 3, "is_polar": false, "nearest_neighbours_Å": {"Fe–Fe": 2.43, "La–Fe": 2.91}, "neighbours": {"La": "7 Fe (1 at 2.91, 3 at 3.05 and 3 at 3.39 Å) and 3 La at 3.78 Å", "Fe1": "6 Fe at 2.43 Å and 6 La at 3.39 Å [distorted icosahedron]", "Fe2": "6 Fe (3 at 2.43 and 3 at 2.58 Å) and 4 La (1 at 2.91 and 3 at 3.05 Å)"}, "lowest_mixture_of_other_formulas": [{"formula": "Fe", "share_of_atoms": 0.6}, {"formula": "La", "share_of_atoms": 0.4}], "energy_above_that_mixture_meV_per_atom": 162}, "notes_on_the_results": {"notes": ["The crystal's strongest bonds, judged by their lengths, formed layers before its relaxation, and now form a three-dimensional network. A bond that joins them, La–La, has shortened from 4.30 to 3.78 Å.", "The formation energy is relative to double hcp La and ferromagnetic bcc Fe.", "Another structure of this formula, one built by analogy with a form of La₂Ni₃, in space group Cmce, lies 35 meV per atom above the crystal."], "on_the_method": {"known_error": "On compounds with a large volume per atom in our tests, it missed measured formation enthalpies by 0.06 eV per atom and volumes by 1.7% on average. Its competing phases and elements may have used any of our builds. Put on one zero, their energies agreed within 0.13 meV per atom in nine of ten, but about one magnetic run in fifty ended in another state."}}, "run_times": {"relaxation_and_ground_state": ["The learned potential PET-OMat, first guess at the structure, which DFT may not use (5 atoms): 11 s on 4 vCPUs (AMD EPYC).", "r²SCAN+rVV10 single point, 8 runs (5 atoms): from 7 s (375 k-points, light settings) to 17 s (375 k-points, spin-polarised, light settings) on 4 vCPUs (AMD EPYC), summing to 98 s.", "r²SCAN+rVV10 single point, 10 runs (spin-polarised): from 8 s (10 atoms, 225 k-points, light settings) to 35 s (20 atoms, 144 k-points, light settings) on 16 vCPUs (AMD EPYC), summing to 2.8 min.", "r²SCAN+rVV10 relaxation, 4 runs (spin-polarised): from 7 s (5 atoms, 405 k-points, 2 steps) to 34 s (10 atoms, 200 k-points, 9 steps) on 16 vCPUs (AMD EPYC), summing to 74 s.", "r²SCAN+rVV10 single point with band energies (10 atoms, 441 k-points, bands at 146 k-points, spin-polarised): 28 s on 16 vCPUs (AMD EPYC).", "Together these used 79 vCPU-minutes."]}}